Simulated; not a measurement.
{"formula": "CsCeZnTe3", "space_group": "Cmcm", "property": "refractive index and optical absorption", "method": {"name": "r²SCAN+rVV10 by independent particles, moved to HSE06's gap, without excitons, local fields, phonons or spin–orbit coupling", "program": "dft", "known_error": "We have no test on magnets, and in our tests on 54 other crystals with direct gaps over 1.2 eV, it missed the refractive index measured below the gap by 3% on average."}, "notes": ["Spin–orbit coupling, which is left out, splits a partly filled f shell, and may change the gap and this spectrum markedly.", "The onsets share the error of HSE06's gap. We have no test on such magnets, and in our tests on 44 magnetic insulators of 3d metals HSE06 missed the measured gap by 0.7 eV on average.", "The remaining notes are on the crystal's structure and ground state.", "r²SCAN leaves the 4f electron of trivalent Ce at the Fermi level, which can make an insulator a metal. A partly filled 4f shell has several states in r²SCAN, and a calculation can end in one that is up to 0.1 eV per atom above the lowest.", "r²SCAN+rVV10 can choose the wrong magnetic order, or give one to a crystal that really has none."], "caution": "Some of these results are doubtful; see the notes after them.", "values": {"refractive_index_at_long_wavelengths": 2.35, "electronic_permittivity": 5.51, "refractive_index_at_589_nm": 2.49, "refractive_index_at_589_nm_by_polarisation": {"along a": 2.54, "along b": 2.38, "along c": 2.55}, "birefringence_at_long_wavelengths": 0.134, "birefringence_at_589_nm": 0.176, "abbe_number": null, "onset_of_direct_absorption_at_1_per_μm_eV": 3.27, "onset_above_band_gap_eV": 0.97, "onset_of_direct_absorption_at_10_per_μm_eV": 3.51, "direct_absorption_at_589_nm_per_μm": 0, "efficiency_of_an_ideal_solar_cell_0.5_μm_thick_by_direct_absorption_percent": 5.0}, "structure": {"cell": {"a": 4.512, "b": 16.627, "c": 12.023}, "sites": [["Cs", "4c", 0, 0.258, 0.25], ["Ce", "4a", 0, 0, 0], ["Zn", "4c", 0, 0.5411, 0.25], ["Te", "4c", 0, 0.9427, 0.25], ["Te", "8f", 0, 0.3732, 0.5651]], "relaxed_in": "r²SCAN+rVV10", "starting_structure": "a calculated one, made by putting other elements into a structure from the Materials Project or the Crystallography Open Database and relaxing it with the learned potential PET-OMat"}, "ground_state": {"method": "r²SCAN+rVV10", "program": "dft", "energy_above_hull_meV_per_atom": 0, "magnetic_order": "antiferromagnetic", "kind_of_order_is_decided_in_this_method": false}, "notes_on_the_results": {"notes": ["Every transition is moved up by 1.27 eV, which makes the least direct gap 2.32 eV, as in HSE06. The band gap in HSE06 is 2.30 eV, and without phonons nothing is absorbed between the two.", "The transition across r²SCAN+rVV10's least direct gap is forbidden or nearly so: its Kane energy 2|p|²/m is under 0.01 eV. The first transition at that point whose mean Kane energy is 1 eV or more lies 1.70 eV higher.", "Direct absorption that is under 1 per μm, but can still matter in a thick piece, begins at the least direct gap of 2.32 eV.", "Some polarisation reaches 1 per μm at 2.96 eV, and at 3.39 eV all of them do, a spread of 0.43 eV. By axis, it is first reached at 2.96 eV along a, 3.39 eV along b and 3.37 eV along c. In between, the strongest absorption falls back to 1.0 per μm, at 3.11 eV.", "Up to 9 eV, the mean ε₂, smoothed by 0.1 eV, has peaks of 8.7 at 5.2 eV and 9.0 at 6.5 eV.", "The mean index rises by 0.1235 from 656 to 486 nm, for an Abbe number of 12.1, which doesn't count, since the crystal absorbs at or near those wavelengths.", "Sunlight (AM1.5G) offers 9.0 mA/cm² above the band gap of 2.30 eV, of which a film 500 nm thick on a mirror, with no reflection at its front, absorbs 2.8. With only the radiative loss of a perfect absorber with that gap, a film's efficiency would be 5.0%. That is as uncertain as the absorption near the edge.", "The shift exceeds the gap that it corrects, so the strength of the absorption near the edge is uncertain. Where that absorption is strong, the index is uncertain too, even at long wavelengths. In a magnet one shift for all transitions is crude, and those within an ion's own shell, which colour many such crystals, are missing. If p, d or f levels of Te form a band edge, spin–orbit coupling mixes them, which can brighten a weak or forbidden transition, though not one that parity forbids, and can shrink the spread between polarisations. r²SCAN+rVV10 misplaces the f levels of Ce, so the transitions from or to them are unreliable.", "The remaining notes are on the crystal's structure and ground state.", "The magnetic order is undecided, since the states that were compared may fill their orbitals differently.", "Beside the open 4f shell of trivalent Ce, the gap in r²SCAN+rVV10 usually opens at the 4f levels, and one of this size was typically a third of HSE06's in our tests."]}, "run_times": {"this_property": ["HSE06 single point with band energies (24 atoms, 8 k-points, bands at 6 k-points, spin-polarised): 27 min on 32 vCPUs (Intel Xeon).", "r²SCAN+rVV10 single point with independent-particle optics, 2 runs (24 atoms, 48 k-points, spin-polarised): 4.8 min (1 k-point for the optics, 89 empty bands) and 81 min (199 empty bands, k·p interpolation between the k-points) on 16 vCPUs (Intel Xeon).", "Together these used 37 vCPU-hours."]}}